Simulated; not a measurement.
{"formula": "Rb3AuHCl", "space_group": "P2_1/m", "property": "Mössbauer parameters", "of": {"nucleus": "197Au"}, "method": {"name": "r²SCAN+rVV10", "program": "dft", "known_error": "Those of linear gold(I) were 11 to 38% too small, and those of square-planar gold(III) up to 1.9 mm/s off, most of all where the measured one is near zero."}, "notes": ["Spin–orbit coupling is left out, which can move the gradients at and beside Au. In our tests it moved some heavy elements' by next to nothing, and Bi's in Bi₂Se₃ by over half.", "The line was fitted to shifts from −1.47 to +2.45 mm/s, so one outside that range may be further off.", "The remaining notes are on the crystal's structure and ground state.", "In our tests on compounds of Rh, Ir, Pd, Pt or Au with oxygen or a halogen, the gap in r²SCAN+rVV10 was typically 30 to 50% narrower than HSE06's, which may itself be too wide."], "values": {"sites": {"Au": {"isomer_shift_mm_per_s": null, "quadrupole_splitting_mm_per_s": 0.1, "Vzz_1e21_V_per_m2": 0.95, "asymmetry": 0.39, "Vzz_axis": "at 49° to its shortest bond (to Rb)"}}}, "structure": {"cell": {"a": 7.912, "b": 4.504, "c": 11.734, "beta": 102.14}, "sites": [["Rb", "2e", 0.0433, 0.25, 0.1706], ["Rb", "2e", 0.2193, 0.25, 0.5185], ["Rb", "2e", 0.5632, 0.25, 0.174], ["Au", "2e", 0.6491, 0.25, 0.6784], ["H", "2e", 0.8724, 0.25, 0.3596], ["Cl", "2e", 0.2372, 0.25, 0.9508]], "relaxed_in": "r²SCAN+rVV10", "starting_structure": "a calculated one from the Alexandria database"}, "ground_state": {"method": "r²SCAN+rVV10", "program": "dft", "energy_above_hull_meV_per_atom": 59, "magnetic_order": "none"}, "notes_on_the_results": {"notes": ["The parameters are for atoms at rest. Velocities are for the γ ray of 77.3 keV. The splitting has the sign of eQVzz, for the ground level's tabulated quadrupole moment Q of +547 mb (Stone, IAEA, INDC(NDS)-0833, 2021).", "At Au the isomer shift comes out as +8.53 mm/s.", "By Löwdin's projections in the DFT code, Au's d orbitals hold 9.96 electrons, and dxy + dx²−y² − (dxz + dyz)/2 − dz² is 0.00, with z along the axis of Vzz. These counts move charge from anions to cations, so they compare only between sites with like neighbours, and to about 0.03 electron. A positive imbalance makes Vzz more positive, but uneven p orbitals, which aren't counted, often outweigh it.", "The isomer shift is against a source in Pt, from the density at the nucleus by a straight line that is fitted to the measured shifts of 12 sites. It misses those by nearly a fifth of their range, so the shift isn't given as a value."]}, "run_times": {"this_property": ["r²SCAN+rVV10 single point with electric field gradients (12 atoms, 96 k-points): 59 s on 4 vCPUs (Intel Xeon).", "r²SCAN+rVV10 single point (12 atoms, 96 k-points): 17 s on 16 vCPUs (Intel Xeon).", "Together these used 8.5 vCPU-minutes."]}}